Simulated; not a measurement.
{"material": "bilayer NbOsS₄", "family": "van der Waals bilayers", "design": {"layer": "NbOsS4"}, "joint": "bilayer NbOsS₄", "method": "Two layers in vacuum, at 0 K, with their atoms and lattice relaxed in r²SCAN+rVV10 (PAW, 500 eV, and 700 eV for the lattice). They are also pressed up to 1.2 Å closer and relaxed again, and the lower minimum is kept. Stiffnesses are those between the layers' centres of mass, with each plane of atoms free to move as a whole, and that for shear is the mean of two directions. The parted layers keep the joint's lattice. Where a crystal has two unlike gaps that alternate, only one is calculated. Band gaps are found on a k-mesh, where any spin–orbit shift is r²SCAN's, and any shift to HSE06 is interpolated from a mesh that may be coarser. Energies and forces have no spin–orbit coupling or dipole correction. No other stacking, magnetic order or charge-density wave is sought.", "check_against_measurements": {"summary": "Against the shear modes of few-layer graphene, hBN and 18 stacks of chalcogenides, measured by Raman scattering or pump and probe, the mean shear stiffness was 38% off in a change between two of them, and it met the check's bar only without Bi₂Te₃ (Zhao et al., 2014), which had been set aside beforehand. It was too low in every case, and by 26 to 62% in the tellurides, among them MnBi₂Te₄ (Bartram et al., 2022), the only magnet or ternary, and one crystal's softer direction was threefold off (Froehlicher et al., 2017). Against breathing modes the normal stiffness was too low in 17 of 20 crystals, and most of its error is from Bi₂Te₃ and MnBi₂Te₄, whose measurements others contradict. The gap was 0.15 Å wider on average than 26 bulk crystals' (Crystallography Open Database), or 0.08 Å without the four whose outermost atoms are pnictogens. The work of separation missed its bar, and at 0.19 J/m² off in a change did no better than predicting none.", "properties": {"shear stiffness": {"bar": "met", "least_change_taken_as_resolved": "40%"}, "normal stiffness": {"bar": "missed, with an error in a change of 76% on all 20 crystals, against a bar of 28%, and 104% for predicting no change", "least_change_taken_as_resolved": "80%"}, "gap between the layers": {"bar": "missed, with an error in a change of 0.33 Å, against a bar of 0.15, and 0.64 for predicting no change", "least_change_taken_as_resolved": "0.35 Å"}}, "failed": {"work of separation": "an error in a change of 0.19 J/m², against a bar of 0.10 and 0.19 for predicting no change"}}, "start": "The layers began as they lie in a library's structure of the crystal, which a learned potential had relaxed. The library doesn't list that structure as measured. Their gap began at 2.90 Å. Once relaxed, they were pressed 1.2 Å closer and relaxed again, which led to the same energy, within 0.002 J/m².", "spins": "The calculation has no spin polarisation.", "k_mesh": [16, 5], "values": {"normal_stiffness_GPa_per_nm": 74.1, "breathing_mode_per_cm": 34.3, "breathing_mode_share_of_rigid_motion": 1.0, "shear_stiffness_GPa_per_nm": 21.2, "shear_modes_per_cm": [11.2, 23.4], "gap_between_outermost_nuclei_angstrom": 2.546, "nearest_atoms": "S–S", "nearest_distance_angstrom": 3.39, "work_of_separation_J_per_m2": 0.369, "rigid_pull_angstrom_and_J_per_m2": [[-0.3555, 0.0783], [-0.1755, 0.0153], [0.0045, 0.0], [0.1845, 0.0112], [0.3645, 0.0362], [0.5445, 0.0675], [0.7245, 0.1005], [0.9045, 0.1325], [1.0845, 0.162]], "one_layer_as_it_lies_in_the_joint": {"method": "r²SCAN+rVV10 without spin–orbit coupling", "band_gap_eV": 0}, "bilayer": {"method": "r²SCAN+rVV10 without spin–orbit coupling", "band_gap_eV": 0}}, "structure_before_relaxing": {"lattice_angstrom": [[3.4638, 0.0, 0.0], [0.0, 11.3453, 0.0], [0.0, 0.0, 25.92]], "symbols": ["Nb", "Nb", "S", "S", "S", "S", "S", "Os", "Os", "S", "S", "S", "Nb", "S", "Nb", "S", "S", "Os", "S", "S", "S", "Os", "S", "S"], "positions_angstrom": [[1.732, 0.573, 9.876], [0.0, 8.446, 9.857], [1.732, 9.672, 11.222], [0.0, 1.228, 11.498], [0.0, 10.697, 8.512], [1.732, 3.976, 11.054], [1.732, 2.332, 8.232], [0.0, 2.875, 9.779], [1.732, 6.144, 9.965], [0.0, 6.696, 11.509], [0.0, 5.041, 8.69], [1.732, 7.777, 8.238], [0.0, 10.772, 16.054], [1.732, 10.117, 17.676], [1.732, 2.9, 16.036], [0.0, 7.369, 17.232], [0.0, 9.013, 14.411], [1.732, 8.471, 15.957], [1.732, 0.648, 14.69], [0.0, 1.673, 17.401], [1.732, 6.304, 14.868], [0.0, 5.202, 16.144], [1.732, 4.649, 17.688], [0.0, 3.569, 14.416]], "layer": [0, 0, 0, 0, 0, 0, 0, 0, 0, 0, 0, 0, 1, 1, 1, 1, 1, 1, 1, 1, 1, 1, 1, 1]}, "structure": {"lattice_angstrom": [[3.3994, 0.0, 0.0], [0.0, 11.3284, 0.0], [0.0, 0.0, 25.92]], "symbols": ["Nb", "Nb", "S", "S", "S", "S", "S", "Os", "Os", "S", "S", "S", "Nb", "S", "Nb", "S", "S", "Os", "S", "S", "S", "Os", "S", "S"], "positions_angstrom": [[1.7, 0.541, 10.01], [0.0, 8.397, 10.034], [1.7, 9.621, 11.381], [0.0, 1.175, 11.637], [0.0, 10.651, 8.659], [1.7, 3.954, 11.219], [1.7, 2.296, 8.384], [0.0, 2.843, 9.948], [1.7, 6.098, 10.124], [0.0, 6.672, 11.678], [0.0, 4.994, 8.822], [1.7, 7.741, 8.41], [0.0, 10.787, 15.907], [1.7, 10.125, 17.532], [1.7, 2.926, 15.853], [0.0, 7.359, 17.09], [0.0, 9.054, 14.261], [1.7, 8.492, 15.806], [1.7, 0.659, 14.551], [0.0, 1.727, 17.232], [1.7, 6.356, 14.669], [0.0, 5.229, 15.927], [1.7, 4.671, 17.487], [0.0, 3.573, 14.224]], "layer": [0, 0, 0, 0, 0, 0, 0, 0, 0, 0, 0, 0, 1, 1, 1, 1, 1, 1, 1, 1, 1, 1, 1, 1]}, "run_times": ["r²SCAN+rVV10 relaxation of the lattice in the DFT code, 2 runs (24 atoms): 342 to 1,065 s each on 16 vCPUs (AMD EPYC).", "r²SCAN+rVV10 relaxation, 3 runs (12 to 24 atoms): 62 to 138 s each on 16 vCPUs (AMD EPYC, Intel Xeon).", "r²SCAN+rVV10 single points, 9 runs (24 atoms): 159 to 814 s each on 16 vCPUs (AMD EPYC, Intel Xeon).", "r²SCAN+rVV10 band edges, 2 runs (12 to 24 atoms): 33 to 81 s each on 16 vCPUs (Intel Xeon)."]}